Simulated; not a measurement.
{"formula": "MgTa2Rh3Sb3", "space_group": "Cc", "property": "effective masses", "method": {"name": "r²SCAN without spin–orbit coupling or phonons, as the bare bands' conductivity masses, averaged over each edge's carriers at 300 K", "program": "The DFT code and BoltzTraP2 26.3.1", "known_error": "We have no test on the edges of a gap that may lie between d levels, whose masses depend strongly on the functional."}, "notes": ["A carrier's mass is the harmonic mean over directions.", "The distance to the next band is the least at one k-point, among the states within 0.1 eV of the edge.", "Spin–orbit coupling on its heavy atoms can change the masses markedly.", "Coordinates of k are in the reciprocal axes of the conventional cell."], "caution": "Some of these results are doubtful; see the notes after them.", "values": {"electron_mass_mₑ": 0.81, "electron_masses_by_direction_mₑ": {"at 5° from [10−1]": 1.0, "across that direction": 0.73}, "electron_density_of_states_mass_mₑ": 0.97, "effective_density_of_conduction_states_at_300_K_per_cm3": 2.4e+19, "conduction_bottom_at": "zone-boundary point k = (0, 1, 0)", "distance_to_the_next_conduction_band_eV": 0.18, "hole_mass_mₑ": 1.6, "hole_masses_by_direction_mₑ": {"at 2° from c": 0.7, "along b": 3.1, "at 2° from the normal to the bc plane": 9.3}, "hole_density_of_states_mass_mₑ": 3.6, "effective_density_of_valence_states_at_300_K_per_cm3": 1.7e+20, "valence_top_at": "Γ", "distance_to_the_next_valence_band_eV": 0.09}, "structure": {"cell": {"a": 7.571, "b": 13.094, "c": 7.573, "beta": 109.58}, "sites": [["Mg", "4a", 0, 0.0849, 0], ["Ta", "4a", 0.0025, 0.2511, 0.5051], ["Ta", "4a", 0.0049, 0.4169, 0.0051], ["Rh", "4a", 0.3646, 0.4068, 0.1146], ["Rh", "4a", 0.3725, 0.2406, 0.6366], ["Rh", "4a", 0.3957, 0.0835, 0.1365], ["Sb", "4a", 0.2441, 0.0784, 0.7566], ["Sb", "4a", 0.2508, 0.247, 0.2576], ["Sb", "4a", 0.2631, 0.419, 0.7482]], "relaxed_in": "r²SCAN", "starting_structure": "a calculated one from the Open Quantum Materials Database"}, "ground_state": {"method": "r²SCAN", "program": "dft", "energy_above_hull_meV_per_atom": 0, "magnetic_order": "none"}, "notes_on_the_results": {"notes": ["With spin–orbit coupling the valence top is at a point near k = (0.17, 0, 0), so the holes' masses may differ from these.", "The remaining notes are on the crystal's structure and ground state.", "Without spin–orbit coupling, a narrow gap in r²SCAN of a compound of Sb, Te, Hg or Tl can be too wide as well as too narrow."]}, "run_times": {"this_property": ["r²SCAN single point with band energies, 5 runs (18 atoms, 3×3×3 k-mesh): from 18 s (bands at 52 k-points) to 95 s (bands at 320 k-points) on 16 vCPUs (AMD EPYC), summing to 5.8 min.", "r²SCAN single point with band energies (18 atoms, 3×3×3 k-mesh, bands at 1 k-point): 20 s on 4 vCPUs (AMD EPYC).", "BoltzTraP2, band interpolation and Boltzmann transport (18 atoms, 9 bands, 571 irreducible k-points): 5 s on 4 vCPUs (AMD EPYC).", "Together these used 95 vCPU-minutes."]}}